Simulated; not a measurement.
{"formula": "Cs2ZrBi2", "space_group": "Ibam", "property": "refractive index and optical absorption", "method": {"name": "r²SCAN+rVV10 by independent particles, moved to HSE06's gap, without excitons, local fields, phonons or spin–orbit coupling", "program": "dft", "known_error": "In our tests on 54 crystals with direct gaps over 1.2 eV, it missed the refractive index measured below the gap by 3% on average, while Abbe numbers were about a quarter too high, and absorption near the edge was often only half the measured."}, "notes": ["If p, d or f levels of Bi form a band edge, spin–orbit coupling mixes them, which can brighten a weak or forbidden transition, though not one that parity forbids, and can shrink the spread between polarisations.", "Coordinates of k are in the reciprocal axes of the conventional cell.", "The remaining notes are on the crystal's structure and ground state.", "The ground state's two gaps alone don't show whether spin–orbit coupling has inverted the bands.", "Without spin–orbit coupling, the gap in r²SCAN+rVV10 of a compound of Pb, Bi or Po can be far wider than the real one, as it is in PbTe and Bi₂Te₃."], "caution": "Some of these results are doubtful; see the notes after them.", "structure": {"cell": {"a": 8.314, "b": 15.693, "c": 7.432}, "sites": [["Cs", "8j", 0.1517, 0.3493, 0], ["Zr", "4a", 0, 0, 0.25], ["Bi", "8j", 0.1839, 0.1016, 0]], "relaxed_in": "r²SCAN+rVV10", "starting_structure": "a calculated one from the Alexandria database"}, "values": {"refractive_index_at_long_wavelengths": 2.96, "electronic_permittivity": 8.78, "refractive_index_at_589_nm": 3.01, "refractive_index_at_589_nm_by_polarisation": {"along a": 2.69, "along b": 2.63, "along c": 3.61}, "birefringence_at_long_wavelengths": 1.172, "birefringence_at_589_nm": 0.983, "abbe_number": null, "onset_of_direct_absorption_at_1_per_μm_eV": 0.76, "onset_above_band_gap_eV": 0.12, "onset_of_direct_absorption_at_10_per_μm_eV": 1.03, "direct_absorption_at_589_nm_per_μm": 12, "efficiency_of_an_ideal_solar_cell_0.5_μm_thick_by_direct_absorption_percent": 19.1}, "ground_state": {"method": "r²SCAN+rVV10", "program": "dft", "energy_above_hull_meV_per_atom": 17, "magnetic_order": "none"}, "notes_on_the_results": {"notes": ["Every transition is moved up by 0.21 eV, which makes the least direct gap 0.73 eV, as in HSE06. The band gap in HSE06 is 0.63 eV, and without phonons nothing is absorbed between the two.", "The transition across r²SCAN+rVV10's least direct gap, at a point near k = (0.24, 1, 0), is weak: its Kane energy 2|p|²/m is 0.03 eV, as a mean over polarisations (0.00 along a, 0.08 along b and 0.00 along c). The first transition at that point whose mean Kane energy is 1 eV or more lies 0.14 eV higher.", "Some polarisation reaches 1 per μm at 0.75 eV, and at 1.51 eV all of them do, a spread of 0.77 eV. By axis, it is first reached at 1.48 eV along a, 0.82 eV along b and 0.75 eV along c.", "Up to 8 eV, the mean ε₂, smoothed by 0.1 eV, has 6 peaks, of which the lowest in energy and the most prominent are 7.6 at 1.1 eV, 7.4 at 2.9 eV, 8.6 at 3.4 eV and 8.3 at 4.4 eV.", "Light of 589 nm lies above the direct gap, so the index there is the real part of a complex one, which we haven't tested and which can change fast with the wavelength. The mean index rises by 0.5847 from 656 to 486 nm, for an Abbe number of 3.4, which doesn't count, since the crystal absorbs at or near those wavelengths.", "Sunlight (AM1.5G) offers 61.2 mA/cm² above the band gap of 0.63 eV, of which a film 500 nm thick on a mirror, with no reflection at its front, absorbs 57.4 by direct transitions. With only the radiative loss of a perfect absorber with that gap, a film's efficiency would be 19.1%.", "Spin–orbit coupling, which is left out, narrows the least direct gap by 0.10 eV, and may move the onsets by as much.", "Spin–orbit coupling may invert these bands, which would make this spectrum's edge false.", "The onsets share the error of HSE06's gap. In our tests on 27 semiconductors to which it gave under 1 eV, HSE06 missed the measured gap by 0.2 eV on average."]}, "run_times": {"this_property": ["HSE06 single point with band energies (10 atoms, 32 k-points, bands at 5 k-points): 43 s on 32 vCPUs (Intel Xeon).", "r²SCAN+rVV10 single point with independent-particle optics (10 atoms, 75 k-points, 149 bands, k·p interpolation between the k-points): 2.2 min on 4 vCPUs (Intel Xeon).", "r²SCAN+rVV10 single point with independent-particle optics (10 atoms, 75 k-points, 1 k-point for the optics, 30 empty bands): 70 s on 4 vCPUs (Intel Xeon).", "Together these used 36 vCPU-minutes."]}}